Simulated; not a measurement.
{"formula": "NaLiNb2O4", "space_group": "P-3m1", "property": "band gap", "method": {"name": "HSE06, without phonons or spin–orbit coupling, but for the values that name the coupling", "program": "dft", "known_error": "In our tests on 25 oxides of early transition metals to which it gave 2 to 4 eV, HSE06 missed the measured gap, mostly an edge of absorption, by 0.4 eV on average, and was usually too wide."}, "notes": ["HSE06's band edges were sought on its k-mesh, at points where the ground state's bands lie at or near their edges, and where its own levels pointed to a narrower gap. So a place that symmetry doesn't fix is usually taken from those bands, and is only rough.", "Coordinates of k are in the reciprocal axes of the conventional cell."], "structure": {"cell": {"a": 2.93, "c": 10.978}, "sites": [["Na", "1a", 0, 0, 0], ["Li", "1b", 0, 0, 0.5], ["Nb", "2d", "1/3", "2/3", 0.2631], ["O", "2d", "1/3", "2/3", 0.6171], ["O", "2d", "1/3", "2/3", 0.8563]], "relaxed_in": "r²SCAN", "starting_structure": "a calculated one from the Open Quantum Materials Database"}, "values": {"band_gap_eV": 2.36, "gap_type": "indirect", "valence_top_at": "Γ", "conduction_bottom_at": "near k = (0.07, 0.07, 0)", "least_direct_gap_eV": 2.41, "least_direct_gap_at": "Γ", "band_gap_with_spin_orbit_eV": 2.34}, "ground_state": {"method": "r²SCAN", "program": "dft", "energy_above_hull_meV_per_atom": 3, "band_gap_eV": 1.81, "magnetic_order": "none"}, "notes_on_the_results": {"notes": ["The gap with spin–orbit coupling is HSE06's, less the 0.02 eV that the coupling takes from the gap in r²SCAN on this structure.", "In r²SCAN the coupling makes the gap direct."]}, "run_times": {"this_property": ["HSE06 single point with band energies (8 atoms, 144 k-points, bands at 3 k-points): 15 s on 16 vCPUs (Intel Xeon).", "r²SCAN+SOC single point with band energies (8 atoms, 144 k-points, with a search for the band edges over many further k-points): 5 s on 16 vCPUs (Intel Xeon).", "Together these used 5.3 vCPU-minutes.", "Of these, the runs added for a study of the band edges with spin–orbit coupling (methods run: r²SCAN+SOC) used 80 vCPU-seconds.", "A calculation may also rest on runs that weren't added for it."]}}